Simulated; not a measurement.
{"material": "amorphous SiO₂/largely crystalline HfO₂ with an oxide layer of 50% Bi and 50% Ge", "family": "dipole layers between amorphous silica and largely crystalline hafnia", "design": {"dopant": "Ge", "codopant": "Bi", "share": 50}, "added_cations_1e14_per_cm2": {"Bi": 3.63, "Ge": 3.63}, "method": "Learned potentials made this structure. NEP89 quenched the two films, and PET-MAD relaxed them, and then, with every mass set to 25 u, melted the middle of the stack at 5000 K, held it at 3200 K for 4.5 ps, cooled it to 1400 K in 9 ps and then to 100 K, and relaxed it. r²SCAN at 500 eV (PAW, Γ point, dipole correction) then relaxed it for up to 12 steps, towards 0.12 eV/Å. Atoms tagged 0 stayed where the potentials put them, and those tagged 2 moved as one body. The undoped stacks' and crystalline oxides' values were calculated beforehand in the DFT code, with the same PAW files. A threshold shift is the vacuum step of a blank, which is the same stack with a layer of HfO₂, less this stack's.", "check_against_measurements": "This method missed its check: for six elements, differences between mean shifts were 0.32 V off, where 0.25 was allowed and predicting no change gives 0.44. That supports a large change's direction, and not its size. The other quantities are unchecked. No measured shift was compared for Bi. No measured shift was compared for Ge.", "limits": "There is no silicon channel, gate metal or fixed charge, and the layer was put at the interface by hand. The potentials have no explicit long-range electrostatics. PET-MAD's energies favour large dipoles more than r²SCAN's do, so it probably exaggerates differences between layers. The slab's free faces can set its gap. The melt's height is fixed by an assumed volume for each oxide, which the added thickness mostly repeats.", "note": "This is one small glass. Its step scatters from glass to glass by 0.6 to 1.2 V, depending on the layer, so only the mean of many is a prediction. A state's shares are as the DFT code divides it among the atoms, and another division would give other shares.", "zero_of_the_shifts": "The blank only adds HfO₂ to HfO₂, which should shift nothing, yet its vacuum step lies 0.26 ± 0.05 V from that of the stack with no layer, for an unknown cause. So the zero of these shifts is unsure by about that much, and those from the blank were mostly more negative than the measured ones.", "threshold_shift_of_all_cells_V": {"mean": -0.493, "standard_error": 0.067, "cells": 128, "mean_from_the_stack_with_no_layer": -0.228}, "r2SCAN": {"vacuum_step_hafnia_less_silica_eV": -1.302, "slab_gap_eV": 3.688, "highest_filled_state_shares": {"O": 0.95, "Si": 0.0, "Hf": 0.04, "Bi": 0.0, "Ge": 0.0}, "lowest_empty_state_shares": {"O": 0.47, "Si": 0.0, "Hf": 0.05, "Bi": 0.32, "Ge": 0.16}, "threshold_shift_V": 0.286, "largest_force_left_eV_per_angstrom": 0.06, "dopants": {"Bi": {"effective_coordination_number": 3.56, "oxygen_bond_angstrom": 2.17, "share_of_its_oxygens_on_Si": 0.46, "share_of_its_oxygens_on_Hf": 0.54}, "Ge": {"effective_coordination_number": 4.08, "oxygen_bond_angstrom": 1.792, "share_of_its_oxygens_on_Si": 0.0, "share_of_its_oxygens_on_Hf": 0.93}}, "Si_O_Si_bridges": 43, "oxygens_on_one_Si": 10, "O_O_bonds": 0}, "structure_from_the_learned_potentials": {"cell_angstrom": [10.5, 10.5, 30.0], "elements": "O Si O O O Si Si Si Si O O Si O O O O Si O O O O O O Si O Si O O O O O Si O O O O Si O O Si O O Si O Si Si O O O Si Si Si Si O Si Si O Si O O O Si Si O O O O O O O O O O Hf O O O Hf Hf Hf O O O Hf O O O O Hf Hf Hf Hf O Hf Hf O O O O O Hf Hf O O O Hf Hf Hf O O O O O O O Hf O O O O O O O Hf O O Hf Hf Hf O O Hf O O O O Hf O O O O O O Hf Bi O O Ge O O O O Ge O O Ge O O Bi O O O O Ge Bi Bi", "tags": "1001110111111100000110001101011101111010101110000101000111010000011100012222111221212111111121221122212122212222111211122112121221112211221122121111111111111111111111", "positions_angstrom": [[3.164, 0.008, 10.041], [4.524, 10.298, 6.122], [1.972, 4.996, 6.668], [0.883, 0.575, 11.474], [10.483, 2.977, 11.944], [4.371, 5.761, 12.14], [3.104, 3.962, 7.239], [10.111, 6.783, 12.644], [6.026, 9.357, 11.388], [1.14, 8.946, 9.973], [8.509, 6.504, 12.904], [1.915, 9.952, 10.943], [6.787, 3.15, 14.611], [7.497, 2.746, 10.572], [4.598, 0.019, 7.76], [3.506, 0.895, 5.459], [0.924, 6.164, 7.134], [7.426, 4.479, 6.516], [9.435, 8.549, 8.832], [0.4, 5.386, 12.892], [6.559, 0.379, 11.447], [1.912, 10.171, 7.064], [0.801, 6.593, 8.703], [9.848, 1.529, 6.467], [0.279, 7.792, 13.723], [7.306, 6.616, 11.822], [3.828, 8.836, 5.898], [4.182, 2.721, 15.157], [4.62, 3.964, 6.571], [2.144, 3.527, 13.301], [3.631, 6.426, 10.797], [0.129, 7.763, 9.635], [3.237, 8.404, 8.417], [5.834, 3.304, 17.086], [7.177, 8.195, 11.447], [1.752, 4.491, 10.785], [10.461, 1.442, 12.503], [7.57, 10.186, 7.716], [5.898, 6.226, 12.539], [2.565, 8.672, 6.942], [8.854, 1.152, 12.39], [9.697, 3.078, 6.873], [5.499, 3.514, 15.516], [5.041, 9.175, 12.681], [3.544, 9.568, 13.33], [2.15, 1.126, 6.342], [9.974, 0.565, 7.78], [9.91, 5.659, 6.75], [6.497, 2.114, 7.103], [3.231, 4.891, 10.272], [7.138, 0.727, 6.532], [7.886, 1.233, 11.085], [8.919, 4.444, 7.221], [8.658, 4.427, 8.84], [4.135, 9.626, 9.045], [7.366, 4.166, 9.764], [5.347, 9.094, 9.944], [1.116, 4.087, 12.219], [6.092, 4.233, 8.718], [0.48, 1.328, 14.026], [2.488, 2.455, 7.238], [8.942, 10.105, 8.598], [6.124, 3.7, 7.174], [1.508, 7.546, 6.46], [8.492, 1.073, 5.687], [7.379, 5.493, 10.684], [8.682, 0.372, 9.978], [10.142, 7.15, 11.055], [3.309, 4.565, 8.704], [6.03, 0.002, 5.586], [0.724, 1.404, 5.61], [4.315, 4.272, 11.398], [3.573, 2.742, 22.723], [5.323, 3.859, 23.004], [0.077, 5.269, 22.522], [5.317, 5.23, 24.473], [1.377, 6.693, 20.36], [7.092, 0.267, 20.348], [7.151, 5.48, 20.532], [7.076, 1.276, 24.114], [7.074, 0.019, 22.532], [1.74, 9.391, 20.849], [1.822, 10.479, 24.486], [5.386, 2.959, 19.096], [7.071, 7.993, 22.715], [5.253, 9.414, 20.733], [8.898, 2.409, 16.946], [5.181, 1.459, 20.504], [1.597, 8.271, 19.114], [3.504, 0.387, 20.573], [0.194, 5.117, 20.358], [2.378, 2.099, 14.649], [3.562, 5.27, 22.522], [8.758, 2.857, 18.863], [8.827, 3.857, 23.007], [8.82, 5.232, 24.474], [7.014, 1.703, 18.915], [8.911, 1.386, 20.381], [8.829, 10.48, 24.484], [5.324, 10.48, 24.487], [5.321, 9.11, 23.014], [3.338, 5.46, 20.126], [3.57, 0.018, 22.53], [5.252, 7.357, 17.04], [0.076, 2.742, 22.725], [3.567, 6.521, 24.108], [1.824, 3.86, 23.011], [0.263, 0.589, 20.451], [0.075, 0.02, 22.526], [0.07, 7.994, 22.718], [5.327, 2.422, 24.533], [1.816, 7.673, 24.537], [7.105, 4.258, 18.952], [5.263, 4.199, 20.85], [7.211, 9.196, 18.982], [3.575, 1.273, 24.114], [8.872, 4.073, 20.869], [0.541, 10.167, 18.657], [10.258, 6.201, 16.017], [1.826, 2.422, 24.541], [5.322, 7.67, 24.536], [2.327, 0.485, 16.28], [3.39, 2.02, 18.374], [7.069, 6.523, 24.103], [8.91, 9.371, 20.776], [7.066, 5.268, 22.518], [5.137, 8.48, 18.755], [8.822, 9.11, 23.01], [0.076, 1.271, 24.114], [9.729, 4.819, 18.52], [1.894, 4.742, 18.666], [6.082, 5.54, 17.516], [7.078, 2.743, 22.72], [8.817, 7.672, 24.535], [4.435, 4.761, 18.559], [1.871, 4.181, 20.979], [1.82, 9.11, 23.011], [3.569, 7.993, 22.724], [7.921, 5.129, 16.427], [1.95, 1.5, 20.836], [1.82, 5.23, 24.484], [8.825, 2.423, 24.541], [0.367, 2.406, 18.994], [0.07, 6.524, 24.107], [5.199, 7.26, 14.733], [2.489, 9.101, 12.191], [8.763, 6.69, 20.596], [3.637, 0.432, 17.432], [7.808, 6.874, 18.098], [10.061, 7.746, 18.502], [5.291, 5.179, 15.601], [3.446, 8.588, 14.644], [9.218, 6.074, 17.378], [1.553, 8.337, 16.876], [3.678, 6.133, 13.541], [1.722, 3.113, 18.052], [3.237, 9.797, 18.797], [3.318, 0.598, 13.667], [8.75, 3.545, 15.224], [5.192, 10.24, 17.338], [3.433, 7.332, 19.2], [5.875, 6.732, 19.683], [1.53, 3.034, 16.347], [8.586, 8.079, 19.48], [1.586, 6.874, 15.174], [0.4, 10.07, 16.574]]}, "structure_after_r2SCAN": {"cell_angstrom": [10.5, 10.5, 30.0], "elements": "O Si O O O Si Si Si Si O O Si O O O O Si O O O O O O Si O Si O O O O O Si O O O O Si O O Si O O Si O Si Si O O O Si Si Si Si O Si Si O Si O O O Si Si O O O O O O O O O O Hf O O O Hf Hf Hf O O O Hf O O O O Hf Hf Hf Hf O Hf Hf O O O O O Hf Hf O O O Hf Hf Hf O O O O O O O Hf O O O O O O O Hf O O Hf Hf Hf O O Hf O O O O Hf O O O O O O Hf Bi O O Ge O O O O Ge O O Ge O O Bi O O O O Ge Bi Bi", "tags": "1001110111111100000110001101011101111010101110000101000111010000011100012222111221212111111121221122212122212222111211122112121221112211221122121111111111111111111111", "positions_angstrom": [[3.177, 0.021, 10.036], [4.524, 10.298, 6.122], [1.972, 4.996, 6.668], [0.875, 0.639, 11.386], [10.409, 3.009, 11.925], [4.344, 5.765, 12.104], [3.104, 3.962, 7.239], [10.088, 6.81, 12.623], [6.009, 9.36, 11.362], [1.132, 8.984, 9.917], [8.492, 6.508, 12.874], [1.897, 9.984, 10.902], [6.749, 3.04, 14.465], [7.479, 2.759, 10.574], [4.598, 0.019, 7.76], [3.506, 0.895, 5.459], [0.924, 6.164, 7.134], [7.426, 4.479, 6.516], [9.435, 8.549, 8.832], [0.395, 5.422, 12.857], [6.526, 0.386, 11.425], [1.912, 10.171, 7.064], [0.801, 6.593, 8.703], [9.848, 1.529, 6.467], [0.232, 7.818, 13.713], [7.29, 6.629, 11.795], [3.828, 8.836, 5.898], [4.126, 2.702, 15.063], [4.62, 3.964, 6.571], [2.099, 3.526, 13.237], [3.576, 6.422, 10.776], [0.138, 7.779, 9.621], [3.237, 8.404, 8.417], [5.794, 3.237, 16.943], [7.171, 8.212, 11.446], [1.701, 4.477, 10.736], [10.431, 1.456, 12.435], [7.57, 10.186, 7.716], [5.872, 6.225, 12.475], [2.565, 8.672, 6.942], [8.83, 1.14, 12.358], [9.697, 3.078, 6.873], [5.478, 3.457, 15.369], [4.995, 9.162, 12.62], [3.507, 9.559, 13.273], [2.15, 1.126, 6.342], [9.974, 0.565, 7.78], [9.91, 5.659, 6.75], [6.497, 2.114, 7.103], [3.189, 4.885, 10.262], [7.138, 0.727, 6.532], [7.851, 1.238, 11.066], [8.919, 4.444, 7.221], [8.658, 4.427, 8.84], [4.135, 9.626, 9.045], [7.362, 4.174, 9.757], [5.357, 9.077, 9.913], [1.065, 4.103, 12.176], [6.092, 4.233, 8.718], [0.45, 1.296, 13.948], [2.488, 2.455, 7.238], [8.942, 10.105, 8.598], [6.124, 3.7, 7.174], [1.508, 7.546, 6.46], [8.492, 1.073, 5.687], [7.385, 5.519, 10.649], [8.656, 0.378, 9.967], [10.147, 7.189, 11.044], [3.309, 4.565, 8.704], [6.03, 0.002, 5.586], [0.724, 1.404, 5.61], [4.276, 4.271, 11.38], [3.465, 2.657, 22.572], [5.215, 3.773, 22.854], [-0.032, 5.184, 22.372], [5.208, 5.144, 24.323], [1.265, 6.604, 20.192], [6.992, 0.185, 20.193], [7.051, 5.381, 20.391], [6.968, 1.19, 23.963], [6.965, -0.066, 22.381], [1.634, 9.307, 20.696], [1.714, 10.394, 24.335], [5.296, 2.87, 18.937], [6.962, 7.908, 22.564], [5.134, 9.319, 20.588], [8.845, 2.279, 16.801], [5.088, 1.365, 20.348], [1.493, 8.192, 18.968], [3.402, 0.301, 20.424], [0.086, 5.038, 20.215], [2.338, 2.076, 14.555], [3.453, 5.184, 22.372], [8.662, 2.763, 18.703], [8.718, 3.772, 22.856], [8.711, 5.147, 24.324], [6.924, 1.613, 18.757], [8.804, 1.301, 20.234], [8.72, 10.395, 24.333], [5.215, 10.395, 24.336], [5.212, 9.025, 22.864], [3.233, 5.365, 19.96], [3.462, -0.067, 22.38], [5.116, 7.262, 16.909], [-0.033, 2.657, 22.574], [3.458, 6.435, 23.957], [1.715, 3.775, 22.86], [0.158, 0.505, 20.308], [-0.034, -0.065, 22.376], [-0.039, 7.909, 22.567], [5.219, 2.337, 24.383], [1.707, 7.588, 24.387], [7.021, 4.168, 18.813], [5.163, 4.114, 20.699], [7.097, 9.11, 18.847], [3.466, 1.188, 23.963], [8.763, 3.99, 20.724], [0.429, 10.093, 18.503], [10.238, 6.08, 15.888], [1.718, 2.337, 24.39], [5.213, 7.585, 24.385], [2.238, 0.43, 16.142], [3.291, 1.935, 18.24], [6.96, 6.438, 23.952], [8.811, 9.276, 20.62], [6.958, 5.183, 22.368], [5.028, 8.39, 18.621], [8.713, 9.025, 22.86], [-0.033, 1.186, 23.964], [9.636, 4.734, 18.378], [1.816, 4.661, 18.514], [6.027, 5.452, 17.373], [6.969, 2.658, 22.57], [8.708, 7.587, 24.384], [4.364, 4.681, 18.406], [1.762, 4.098, 20.831], [1.711, 9.025, 22.86], [3.46, 7.908, 22.573], [7.885, 5.016, 16.289], [1.85, 1.402, 20.697], [1.712, 5.145, 24.334], [8.716, 2.338, 24.39], [0.278, 2.334, 18.872], [-0.039, 6.439, 23.957], [5.17, 7.273, 14.675], [2.422, 9.108, 12.153], [8.652, 6.605, 20.423], [3.541, 0.348, 17.294], [7.733, 6.823, 17.886], [9.974, 7.661, 18.344], [5.3, 5.124, 15.437], [3.418, 8.599, 14.592], [9.161, 5.99, 17.221], [1.472, 8.289, 16.74], [3.652, 6.152, 13.496], [1.635, 3.026, 17.927], [3.123, 9.708, 18.642], [3.299, 0.598, 13.571], [8.71, 3.438, 15.09], [5.108, 10.174, 17.234], [3.338, 7.25, 19.088], [5.825, 6.649, 19.489], [1.433, 2.962, 16.226], [8.479, 7.991, 19.304], [1.553, 6.821, 15.094], [0.3, 10.018, 16.408]]}, "run_times": ["melt and quench of 2 cells with the learned potential PET-MAD, 64 runs (166 atoms): 2,166 to 7,622 s each on 4 vCPUs (AMD EPYC, Intel Xeon).", "r²SCAN relaxation, 128 runs (166 atoms): 136 to 1,329 s each on 16 vCPUs (AMD EPYC, Intel Xeon).", "HSE06 single point, 4 runs (166 atoms): 404 to 640 s each on 16 vCPUs (AMD EPYC, Intel Xeon)."]}